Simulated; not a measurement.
{"formula": "PdCu2", "space_group": "I4/mmm", "property": "electric field gradients and quadrupole couplings", "method": {"name": "r²SCAN", "program": "our DFT code", "known_error": "In our tests on 74 crystals, 83 quadrupole couplings of various elements lay typically 10% from the measured ones, and within 25% four times in five, though small ones can be far off."}, "notes": ["The gradients are for atoms at rest. Vzz is the tensor's principal value of largest size. A coupling is the size of eQVzz/h, for the isotope's tabulated quadrupole moment Q (Stone, IAEA, INDC(NDS)-0833, 2021).", "The gradient at Pd is what is left of large parts that cancel. In our repeats of gradients over 0.3 × 10²¹ V/m² that passed our other checks, our DFT code's and VASP's sizes differed by over a quarter at 3 of 36 sites of Pd and 12 of 55 of Pt."], "caution": "Some of these results are doubtful; see the notes after them.", "structure": {"cell": {"a": 2.932, "c": 8.812}, "sites": [["Pd", "2a", 0, 0, 0], ["Cu", "4e", 0, 0, 0.324]], "relaxed_in": "r²SCAN", "starting_structure": "a calculated one, made by putting other elements into a structure from the Materials Project or the Crystallography Open Database and relaxing it with the learned potential PET-OMat"}, "values": {"sites": {"Pd": {"Vzz_1e21_V_per_m2": 1.69, "asymmetry": 0.0, "isotope": "105Pd", "quadrupole_coupling_size_MHz": 27.0, "highest_NQR_line_MHz": 8.1}, "Cu": {"Vzz_1e21_V_per_m2": -0.49, "asymmetry": 0.0, "Vzz_axis": "along c", "isotope": "63Cu", "quadrupole_coupling_size_MHz": 2.58, "highest_NQR_line_MHz": 1.29}}}, "ground_state": {"method": "r²SCAN", "program": "our DFT code", "energy_above_hull_meV_per_atom": 14, "magnetic_order": "none"}, "notes_on_the_results": {"notes": ["By Löwdin's projections, Cu's d orbitals hold 9.79 electrons, and dxy + dx²−y² − (dxz + dyz)/2 − dz² is 0.00, with z along the axis of Vzz. These counts move charge from anions to cations, so they compare only between sites with like neighbours, and to about 0.03 electron. A positive imbalance makes Vzz more positive, but uneven p orbitals, which aren't counted, often outweigh it.", "At Pd, a coarser mesh of k-points may change the gradient by up to a quarter, or by 0.04 × 10²¹ V/m² where it is small.", "The remaining notes are on the crystal's structure and ground state.", "Another structure of this formula, one from Alexandria in space group C2/m, lies 8 meV per atom below the crystal."]}, "run_times": {"this_property": ["Our DFT code, r²SCAN single point with electric field gradients (3 atoms, 26,244 k-points): 17 s on 16 vCPUs (AMD EPYC).", "Our DFT code, r²SCAN single point with electric field gradients (3 atoms, 10,800 k-points): 14 s on 4 vCPUs (AMD EPYC).", "Our DFT code, r²SCAN single point (3 atoms, 6,561 k-points): 12 s on 4 vCPUs (AMD EPYC).", "Together these used 6.3 vCPU-minutes."]}}